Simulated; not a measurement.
{"formula": "MoFe4Ru", "space_group": "F-43m", "property": "Bader charges", "method": {"name": "r²SCAN, with Bader's analysis of the density", "program": "our DFT code", "known_error": "In our tests on over 100 crystals, our DFT code's and VASP's mean charges of an element differed by 0.01 e in the median, and by about 0.3 e at most, in perchlorates, where our DFT code's match a calculation with all the electrons."}, "notes": ["A Bader charge is not an oxidation state: in a salt it's usually smaller, and in an alloy it also counts how the atoms share the space.", "Our own script averages the atoms' charges, and gives any maximum of the density on a bond between two like atoms of a non-metal or metalloid to those atoms.", "Electrons between the atoms, as in an electride, count as an atom's unless the density has a maximum there.", "The remaining notes are on the crystal's structure and ground state.", "r²SCAN puts the magnetic metals Cr, Fe and Co too low in energy beside many of their compounds, so one that has been made can seem unstable, most of all where that element is among its competing phases.", "r²SCAN can give a metal moments that are too large, or that the real one lacks, and can choose the wrong order."], "caution": "The crystal's structure or ground state is in some doubt; see the notes after the results.", "values": {"mean_charges_e": {"Mo": 0.6, "Fe": -0.02, "Ru": -0.5}, "mean_basin_volumes_Å3": {"Mo": 14.8, "Fe": 11.0, "Ru": 16.8}}, "structure": {"cell": {"a": 6.713}, "sites": [["Mo", "4a", 0, 0, 0], ["Fe", "16e", 0.625, 0.625, 0.625], ["Ru", "4c", 0.25, 0.25, 0.25]], "relaxed_in": "r²SCAN", "starting_structure": "a calculated one from the Alexandria database"}, "ground_state": {"method": "r²SCAN", "program": "our DFT code", "energy_above_hull_meV_per_atom": 150, "magnetic_order": "ferrimagnetic"}, "notes_on_the_results": {"notes": ["The remaining notes are on the crystal's structure and ground state.", "The ground state leaves out spin–orbit coupling, which is strong on Ru, and can change or remove the moments, and with them the order and any gap."]}, "run_times": {"this_property": ["Our DFT code, r²SCAN single point with Bader charges (6 atoms, 11×11×11 k-mesh, spin-polarised): 44 s on 4 vCPUs (AMD EPYC)."]}}